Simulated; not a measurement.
{"formula": "ZnVO3F", "space_group": "P2_1/m", "property": "electric field gradients and quadrupole couplings", "method": {"name": "r²SCAN", "program": "dft", "known_error": "In our tests on 74 crystals, 83 quadrupole couplings of various elements lay typically 10% from the measured ones, and within 25% four times in five, though small ones can be far off."}, "notes": ["The gradients are for atoms at rest. Vzz is the tensor's principal value of largest size. A coupling is the size of eQVzz/h, for the isotope's tabulated quadrupole moment Q (Stone, IAEA, INDC(NDS)-0833, 2021). A site's number counts its element's sites in the structure's order.", "The remaining notes are on the crystal's structure and ground state.", "In our tests on thirteen oxides of pentavalent V, the gap in r²SCAN was from 13% narrower than the measured one to 30% wider, and more often wider."], "caution": "Some of these results are doubtful; see the notes after them.", "values": {"sites": {"Zn": {"Vzz_1e21_V_per_m2": -5.57, "asymmetry": 0.99, "isotope": "67Zn", "quadrupole_coupling_size_MHz": 16.4, "highest_NQR_line_MHz": 4.35}, "V": {"Vzz_1e21_V_per_m2": 5.03, "asymmetry": 0.7, "Vzz_axis": "at 65° to its shortest bond (to O)", "isotope": "51V", "quadrupole_coupling_size_MHz": 6.33, "highest_NQR_line_MHz": 1.29}, "O1": {"Vzz_1e21_V_per_m2": -2.39, "asymmetry": 0.52, "isotope": "17O", "quadrupole_coupling_size_MHz": 1.48, "highest_NQR_line_MHz": 0.424}, "O2": {"Vzz_1e21_V_per_m2": 2.36, "asymmetry": 0.33, "isotope": "17O", "quadrupole_coupling_size_MHz": 1.46, "highest_NQR_line_MHz": 0.428}, "O3": {"Vzz_1e21_V_per_m2": 5.05, "asymmetry": 0.14, "isotope": "17O", "quadrupole_coupling_size_MHz": 3.13, "highest_NQR_line_MHz": 0.934}, "F": {"Vzz_1e21_V_per_m2": -7.48, "asymmetry": 0.21}}}, "structure": {"cell": {"a": 6.295, "b": 3.408, "c": 6.534, "beta": 111.3}, "sites": [["Zn", "2e", 0.1566, 0.25, 0.2056], ["V", "2e", 0.3214, 0.25, 0.7804], ["O", "2e", 0.0958, 0.25, 0.8798], ["O", "2e", 0.1893, 0.25, 0.5165], ["O", "2e", 0.5835, 0.25, 0.147], ["F", "2e", 0.6437, 0.25, 0.7385]], "relaxed_in": "r²SCAN", "starting_structure": "a calculated one from the Open Quantum Materials Database"}, "ground_state": {"method": "r²SCAN", "program": "dft", "energy_above_hull_meV_per_atom": 15, "magnetic_order": "none"}, "notes_on_the_results": {"notes": ["By Löwdin's projections, V's d orbitals hold 3.19 electrons, and dxy + dx²−y² − (dxz + dyz)/2 − dz² is +0.11, with z along the axis of Vzz. These counts move charge from anions to cations, so they compare only between sites with like neighbours, and to about 0.03 electron. A positive imbalance makes Vzz more positive, but uneven p orbitals, which aren't counted, often outweigh it.", "Where the asymmetry is near 1, Vzz's sign and axis say little.", "The remaining notes are on the crystal's structure and ground state.", "The crystal's relaxation began in space group P-1 with 12 atoms in the primitive cell, and ended within 0.03 Å of the higher symmetry of space group P2_1/m."]}, "run_times": {"this_property": ["r²SCAN single point with electric field gradients (12 atoms, 300 k-points): 11 s on 16 vCPUs (AMD EPYC).", "r²SCAN single point (12 atoms, 300 k-points): 15 s on 16 vCPUs (AMD EPYC).", "Together these used 6.9 vCPU-minutes."]}}